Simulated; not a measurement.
{"formula": "TmCoC", "space_group": "P4_2/mmc", "property": "orbital make-up of the electronic states", "method": {"name": "r²SCAN, with Löwdin's projections of the states", "program": "our DFT code", "known_error": "In our tests on 61 crystals, our DFT code and VASP agreed within 0.05 eV on a centre and 1 point on a share nine times in ten, but another choice of orbitals often changes a share by 10 to 60% of itself, and typically moves a centre by 0.1 eV, or by 0.3 for an early metal's d and 0.7 for a metal's p."}, "notes": ["Our DFT code projects the states on free atoms' orbitals, made orthogonal by Löwdin's method, and our own script averages over energy, so counts and shares are approximate.", "A shell's centre is the mean energy of the middle 80% of its filled states, over all its element's atoms, and its marks are the means around their 10% and 90% points. Its count includes its share of the bonds, so a formally empty shell has one too.", "Energies are from the Fermi level, and states are counted down to −12 eV, or −17 for Tm 5d and C 2p. A shell may have gaps between its marks, so its centre is a mean and needn't be a level. Weight in a distant band can pull a mark far out, and the centre too.", "Densities of states are of both spins, and are converged to about 5%, except beside narrow peaks and in dips. Those at the Fermi level are averaged over about 0.1 eV, so beside a steep edge they take in its tail.", "The rest of the states lies in shells that aren't named, such as most elements' outer s, or in no orbital, as between the atoms. Most metals' empty p shells aren't projected on, so their neighbours' counts and shares take in part of that weight.", "The d shell of Tm is wide enough to take in part of the neighbours' states, so its weight in the filled states and at the Fermi level can be too high.", "The remaining notes are on the crystal's structure and ground state.", "Tm is calculated as trivalent, with its 4f electrons held in the core, so their moment and levels are left out. Its PAW file is pslibrary's, regenerated with an added f projector that was set by agreement with VASP.", "r²SCAN can give a metal moments that are too large, or that the real one lacks, and can choose the wrong order."], "structure": {"cell": {"a": 3.605, "c": 6.714}, "sites": [["Tm", "2e", 0, 0, 0.25], ["Co", "2b", 0.5, 0.5, 0], ["C", "2c", 0, 0.5, 0]], "relaxed_in": "r²SCAN", "starting_structure": "a calculated one from the Materials Project"}, "values": {"filled_shells": {"Tm 5d": {"electrons_per_atom": 2.1, "centre_eV": null, "lower_mark_eV": null, "upper_mark_eV": -0.7}, "Co 3d": {"electrons_per_atom": 7.6, "centre_eV": -2.56, "lower_mark_eV": -4.8, "upper_mark_eV": -1.0}, "C 2p": {"electrons_per_atom": 3.5, "centre_eV": -3.5, "lower_mark_eV": -5.4, "upper_mark_eV": -1.4}}, "states_at_the_fermi_level_per_eV_per_atom": 0.29, "mean_states_per_eV_per_atom_in_ranges_from_the_fermi_level": {"−1.5 to 0 eV": 0.57, "−0.3 to 0 eV": 0.35, "0 to 0.3 eV": 0.35, "0 to 1.5 eV": 0.52}, "shares_at_the_fermi_level_percent": {"Co 3d": 74, "C 2p": 11, "Tm 5d": 11, "the rest": 4}, "states_at_the_fermi_level_per_eV_per_atom_of_its_element": {"Tm 5d": 0.094, "Co 3d": 0.64, "C 2p": 0.096}}, "ground_state": {"method": "r²SCAN", "program": "our DFT code", "energy_above_hull_meV_per_atom": 0, "magnetic_order_without_4f_moments": "antiferromagnetic"}, "notes_on_the_results": {"notes": ["Part of Tm 5d lies far down, among the s bands, which pull its lower mark down to −9.1 eV, and can pull its centre too, which comes out at −3.05 eV, so neither is given as a value.", "Within 1.5 eV of the Fermi level the density of states, per eV and atom and averaged over about 0.1 eV, is highest (1.18) at the lower end of that range. Within 1.5 eV of the Fermi level it is lowest (0.27) at +0.05 eV."]}, "run_times": {"this_property": ["Our DFT code, r²SCAN single point with density of states (24 atoms, 6×6×6 k-mesh, 11×11×11 k-mesh for the density of states, spin-polarised): 64 s on 16 vCPUs (AMD EPYC)."]}}